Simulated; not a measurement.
{"formula": "Ca(OH)2", "space_group": "P-3m1", "property": "the optical frequencies, with the atoms that move in each", "method": {"name": "lattice dynamics at Γ, starting from the crystal as relaxed in revTPSS", "program": "VASP 6.6.1", "run_in": "revTPSS", "as_run": ["VASP calculated the vibrations at Γ from displacements in revTPSS, for the relaxed crystal."], "in_general": "The harmonic frequencies at the zone centre of the primitive cell are calculated in the ground state's own method and magnetic order, for a metal or an insulator. They leave out the longitudinal shift, anharmonicity and the rest of the zone, so they can't show that a crystal is stable. Against 15 or more crystals' measurements, r²SCAN's and HSE06's highest frequency was typically 2 or 3% off, more if soft. Our DFT code gives the force constants, or VASP the forces on displaced atoms, from which our own scripts take them. The scripts impose the crystal's symmetry and the acoustic sum rule, and find the modes."}, "notes": ["VASP calculated the vibrations at Γ from displacements in revTPSS, for the relaxed crystal."], "structure": {"cell": {"a": 3.604, "c": 4.903}, "sites": [["Ca", "1a", 0, 0, 0], ["O", "2d", "1/3", "2/3", 0.2323], ["H", "2d", "1/3", "2/3", 0.4301]], "relaxed_in": "revTPSS", "starting_structure": "a measured one from the Crystallography Open Database"}, "values": {"lowest_optical_vibration_at_Γ_in_cm⁻¹": 244, "highest_vibration_at_Γ_without_the_longitudinal_shift_in_cm⁻¹": 3668}, "notes_on_the_results": {"notes": ["Optical vibrations at Γ in cm⁻¹, each with the element that has the largest share of its kinetic energy: 244 (×2, 99% O), 275 (×2, 57% O), 343 (51% O), 354 (94% O), 356 (×2, 96% H), 678 (×2, 99% H), 3646 (94% H), 3668 (94% H). In a polar crystal these are the transverse frequencies.", "Each element's frequency in cm⁻¹, if one of its atoms moved in every primitive cell, all in step, with the other atoms held, as a root mean square over sites and directions: Ca 207, O 570 and H 2096. That leaves out the forces between an atom and its own copies, the nearest 3.6 Å away, so an atom that moved alone could be far faster. The root mean square of all the frequencies at Γ, with the three acoustic ones as zero, is 1377 cm⁻¹."]}, "run_times": {"this_calculation": ["VASP, revTPSS forces in one displaced cell for Γ phonons, 5 runs (5 atoms, 240 k-points): 18 to 27 s each on 16 vCPUs, summing to 1.8 min."]}}